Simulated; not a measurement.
{"formula": "La4Mn3RuSi4", "space_group": "P-4m2", "property": "magnetocrystalline anisotropy and orbital moments", "method": {"name": "r²SCAN with spin–orbit coupling, in the projected form, by second variation, summed by tetrahedra", "program": "dft", "known_error": "On 20 ferromagnetic metals in our tests, given their measured structures and orders, it had the measured easy direction for 16 and the anisotropy constant within a factor of two for 10, but another order can reverse its sign. r²SCAN has no unique form for spins that can tilt. On 60 random magnets with small cells, in the DFT code but with smearing, older PAW data and coarser k-meshes, the spin–orbit part in its multicollinear form, which we trust less, differed from the projected form's by a median of 21%, and had the other sign for 6. In the projected form, second variation came within 10% of self-consistent runs for 56 of the 58 of those that had both."}, "notes": ["The anisotropy is for 0 K, and includes the dipolar energy. We haven't tested the orbital moments against measurements.", "The remaining notes are on the crystal's structure and ground state.", "r²SCAN can give a metal moments that are too large, or that the real one lacks, and can choose the wrong order."], "caution": "The crystal's structure or ground state is in some doubt; see the notes after the results.", "structure": {"cell": {"a": 4.164, "c": 15.06}, "sites": [["La", "2g", 0, 0.5, 0.1661], ["La", "2g", 0, 0.5, 0.6594], ["Mn", "1a", 0, 0, 0], ["Mn", "1b", 0.5, 0.5, 0], ["Mn", "1c", 0.5, 0.5, 0.5], ["Ru", "1d", 0, 0, 0.5], ["Si", "2g", 0, 0.5, 0.4117], ["Si", "2g", 0, 0.5, 0.9026]], "relaxed_in": "r²SCAN", "starting_structure": "a calculated one, made by putting other elements into a structure from the Materials Project or the Crystallography Open Database and relaxing it with the learned potential PET-OMat"}, "values": {"anisotropy_constant_MJ_per_m3": 0.63, "anisotropy_energy_meV_per_magnetic_atom": 0.34, "easy_axis": "c", "direction_is_clear_of_the_k_point_error": true, "spin_magnetisation_T": 0.09, "orbital_moments_μB": {"spins along c": {"La1": -0.006, "La2": -0.001, "Mn1": -0.001, "Mn2": -0.002, "Mn3": 0.013, "Ru": 0.028}, "spins along a": {"La1": -0.005, "La2": -0.011, "Mn1": 0.003, "Mn2": 0.003, "Mn3": 0.023, "Ru": 0.008}}}, "ground_state": {"method": "r²SCAN", "program": "dft", "energy_above_hull_meV_per_atom": 25, "magnetic_order": "ferrimagnetic", "kind_of_order_is_decided_in_this_method": false}, "notes_on_the_results": {"notes": ["In the calculated order, spins are opposed in all of the Mn1–Mn2 pairs at 2.94 Å and in none of the Mn1–Mn1 pairs at 4.16 Å. An element's sites are numbered as they come in the structure. The real crystal's pattern can be another.", "Spin–orbit coupling is added to the collinear state by second variation. In r²SCAN the spin moments within atomic spheres are La1 −0.06, La2 −0.08, Mn1 −3.62, Mn2 3.58, Mn3 3.13, Ru −0.24, Si1 −0.08 μB.", "The easy axis is c. Spins at right angles to it, along a, cost 0.344 meV per magnetic atom more, so K = 0.63 MJ/m³, to within about 0.04 from the k-points and how they are summed.", "In meV per magnetic atom, the energy along a less that along c is made of +0.335 from spin–orbit coupling in second variation with smearing, −0.018 from removing the smearing and +0.027 from the dipolar fields between the atoms (without a sample's shape). Half the change in each element's spin–orbit energy is La +0.270, Mn +0.069, Ru −0.009, Si +0.001. That splits what two elements cause together equally between them, and would add up to the first part if second order were exact.", "Orbital moments are means over a site's atoms, projected on orthogonalised (Löwdin) atomic orbitals, in second variation, and positive where parallel to the atom's spin.", "The anisotropy field 2|K|/M would be 18.6 T and the hardness 10.41, but no field, magnetic hardness or energy product is given as a value where μ₀M is under 0.2 T.", "The dipolar part is summed over the spin density of the run without spin–orbit coupling. It leaves out each atom's field on itself, taking an atom to be all the points that lie nearest to it. With touching spheres as the atoms, it would be +0.026 meV per magnetic atom, in place of +0.027.", "In its projected form, r²SCAN sees the spin density only along the direction that is being tested, so a tilt of the spins away from that direction has no exchange field.", "The finest k-mesh has 1,944 points. The directions' energies are summed on it by tetrahedra, which have no smearing but converge more slowly with the k-mesh. The density, the spin and orbital moments and the elements' shares have a Gaussian smearing of 0.1 eV. The PAW data and the cutoff, of 528 eV, are the defaults of the DFT code.", "The remaining notes are on the crystal's structure and ground state.", "The magnetic order is undecided, since the lowest states are too close to rank with confidence."]}, "run_times": {"this_property": ["r²SCAN single point (12 atoms, 243 k-points, spin-polarised): 3.6 min on 4 vCPUs (Intel Xeon).", "NumPy and SciPy, dipolar sum over the spin density: 20 s on 4 vCPUs (Intel Xeon).", "r²SCAN single point with force-theorem magnetic anisotropy, continued from the converged state (12 atoms, 243 k-points, 1,944-point k-mesh for the non-self-consistent bands, spin-polarised): 21 min on 4 vCPUs (Intel Xeon).", "Together these used 1.7 vCPU-hours."]}}